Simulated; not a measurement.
{"formula": "La3Ni7Ru2", "space_group": "R-3m", "property": "optical response and colour of a metal", "method": {"name": "r²SCAN", "program": "dft", "known_error": "In our tests on 21 metals, its reflectance near 633 nm missed the measured one by 4 percentage points in the median, but by 19 to 28 in copper, TiN and AuAl₂, and in an earlier test by 38 in VN."}, "notes": ["The spectrum is that of independent particles, without local fields or spin–orbit coupling. The free electrons' damping isn't calculated, but taken as 0.1 eV. The transitions between bands are smeared by 0.1 eV, and their lifetimes, which would smooth peaks and dips, are left out.", "A reflectance is a flat surface's at normal incidence, and the colour is that of its mirror reflection in daylight. They and ε are means over polarisations. The film is free-standing and has that mean ε, and the sunlight is AM1.5G. The sphere is far smaller than the wavelength, and a value for a range is a mean over photon energy.", "r²SCAN misplaces the f levels of La, so the transitions from or to them are unreliable.", "The lowest plasmon is taken as the first energy at which ε₁ rises through zero with an ε₂ under 2, or under 5 if that zero is sharp. The strongest peak of energy loss can lie far higher. Over 8 eV ε₁ often grazes zero, so the plasmon can be many eV wide, and another zero could have counted. Its energy hasn't been tested against measurement."], "values": {"unscreened_plasma_energy_of_free_electrons_eV": 1.94, "least_unscreened_plasma_energy_over_polarisations_eV": 1.77, "polarisation_of_plasmon_and_onset": "across c", "lowest_plasmon_eV": 11.92, "interband_onset_eV": null, "reflectance_percent": {"450 nm": 59, "550 nm": 60, "633 nm": 61, "650 nm": 61}, "permittivity_at_633_nm": {"ε1": -2.7, "ε2": 28}, "interband_ε2": {"0.5 eV": 82, "0.75 eV": 70, "1 eV": 57, "1.25 eV": 56, "1.5 eV": 41, "2 eV": 27, "3 eV": 17, "5 eV": 8.4}, "plasmonic_quality_−ε1/ε2_at_633_nm": 0.1, "colour_CIELAB": {"L*": 82, "a*": 0, "b*": 1, "C*": 1}, "sunlight_absorbed_by_an_opaque_piece_percent": 37, "daylight_through_a_10_nm_film_percent": 16, "width_of_hyperbolic_range_eV": 0.0, "absorption_of_a_small_sphere_in_water_um2_per_um3": {"400 to 700 nm": 12, "700 to 1350 nm": 3.2}, "mean_interband_ε2_from_800_to_2500_nm": 60}, "structure": {"cell": {"a": 5.036, "c": 25.51}, "sites": [["La", "3a", 0, 0, 0], ["La", "6c", 0, 0, 0.1375], ["Ni", "3b", 0, 0, 0.5], ["Ni", "18h", 0.166, 0.834, 0.4153], ["Ru", "6c", 0, 0, 0.3319]], "relaxed_in": "r²SCAN", "starting_structure": "a calculated one from the Alexandria database"}, "ground_state": {"method": "r²SCAN", "program": "dft", "energy_above_hull_meV_per_atom": 46, "magnetic_order": "none"}, "notes_on_the_results": {"notes": ["The free electrons' plasma energy is 1.94 eV (2.0 across c and 1.8 along c). The plasmon is given for light polarised across c, where the crystal conducts best. That polarisation's ε₁ first rises through zero at 0.13 eV, but with an ε₂ of 199 that is too damped to count as a plasmon. The lowest zero that is sharp, or has little loss, is the plasmon at 11.92 eV.", "For light polarised across c, the ε₂ of the transitions between bands is already over 1 at 0.3 eV, the lowest energy that is looked at, so no onset is given. A clear window, in which it stays under 1 just above the plasmon, is looked for only where the plasmon lies under 5 eV.", "The absorption of a small sphere of it in water has no strong, clear peak between 0.5 and 5 eV, but rises to 63 μm² per μm³ by 5 eV. The sphere's plasmon needs ε₁ near −3.5 and a small ε₂.", "From 1.27 eV to 1.41 eV, ε₁ is negative for one polarisation and positive for another. But to count as hyperbolic it has to be larger in size than ε₂ in both, and no such range is 0.05 eV wide. Within that stretch it comes nearest at 1.29 eV, where ε is 2.5 + 47i across c and −3.1 + 68i along c."]}, "run_times": {"this_property": ["r²SCAN single point with independent-particle optics (12 atoms, 392 k-points, 235 bands, k·p interpolation between the k-points): 4.1 min on 4 vCPUs (AMD EPYC)."]}}